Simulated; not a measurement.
{"formula": "LaCu3P2", "space_group": "C2/m", "property": "optical response and colour of a metal", "method": {"name": "r²SCAN", "program": "dft", "known_error": "In our tests on 21 metals, its reflectance near 633 nm missed the measured one by 4 percentage points in the median, but by 19 to 28 in copper, TiN and AuAl₂, and in an earlier test by 38 in VN."}, "notes": ["The spectrum is that of independent particles, without local fields or spin–orbit coupling. The free electrons' damping isn't calculated, but taken as 0.1 eV. The transitions between bands are smeared by 0.1 eV, and their lifetimes, which would smooth peaks and dips, are left out.", "A reflectance is a flat surface's at normal incidence, and the colour is that of its mirror reflection in daylight. They and ε are means over polarisations. The film is free-standing and has that mean ε, and the sunlight is AM1.5G. The sphere is far smaller than the wavelength, and a value for a range is a mean over photon energy.", "r²SCAN puts the filled d bands of Cu too high, so any transitions from them begin too low, in a true metal by some tenths of an eV. r²SCAN misplaces the f levels of La, so the transitions from or to them are unreliable."], "caution": "The crystal's structure or ground state is in some doubt; see the notes after the results.", "values": {"unscreened_plasma_energy_of_free_electrons_eV": null, "polarisation_of_plasmon_and_onset": "none, as they are those of the mean ε", "lowest_plasmon_eV": null, "interband_onset_eV": null, "reflectance_percent": {"450 nm": 47, "550 nm": 45, "633 nm": 46, "650 nm": 46}, "permittivity_at_633_nm": {"ε1": 9.9, "ε2": 17}, "interband_ε2": {"0.5 eV": 19, "0.75 eV": 20, "1 eV": 22, "1.25 eV": 18, "1.5 eV": 15, "2 eV": 17, "3 eV": 14, "5 eV": 8.5}, "colour_CIELAB": {"L*": 73, "a*": 1, "b*": -1, "C*": 1}, "sunlight_absorbed_by_an_opaque_piece_percent": 53, "daylight_through_a_10_nm_film_percent": 26, "width_of_hyperbolic_range_eV": 0.0, "absorption_of_a_small_sphere_in_water_um2_per_um3": {"400 to 700 nm": 12, "700 to 1350 nm": 4.3}, "mean_interband_ε2_from_800_to_2500_nm": 19}, "structure": {"cell": {"a": 14.881, "b": 3.948, "c": 7.482, "beta": 116.28}, "sites": [["La", "4i", 0.1359, 0, 0.0417], ["Cu", "4i", 0.0627, 0, 0.4036], ["Cu", "4i", 0.3105, 0, 0.5637], ["Cu", "4i", 0.3986, 0, 0.3503], ["P", "4i", 0.2043, 0, 0.7103], ["P", "4i", 0.4836, 0, 0.7718]], "relaxed_in": "r²SCAN", "starting_structure": "a calculated one from the Alexandria database"}, "ground_state": {"method": "r²SCAN", "program": "dft", "energy_above_hull_meV_per_atom": 4, "magnetic_order": "none"}, "notes_on_the_results": {"notes": ["In this method it is a semimetal, whose few free carriers depend on how the Fermi level is smeared. Their plasma energy comes out about 1.5 eV (1.6 along b, 1.6 nearly perpendicular to the ab plane and 1.1 at 5° from a), which is too rough to count as a value, and the plasmon gets none either.", "The mean ε₂ of the transitions between bands is already over 1 at 0.3 eV, the lowest energy that is looked at, so no onset is given.", "At 633 nm, depending on the polarisation, the reflectance runs from 43 to 48%, a contrast of 5 points.", "The absorption of a small sphere of it in water has no strong, clear peak between 0.5 and 5 eV, but rises to 53 μm² per μm³ by 5 eV. The sphere's plasmon needs ε₁ near −3.5 and a small ε₂.", "From 4.57 eV to 6.69 eV, ε₁ is negative for one polarisation and positive for another, and that is the widest of several such stretches. But to count as hyperbolic it has to be larger in size than ε₂ in both, and no such range is 0.05 eV wide. Within that stretch it comes nearest at 5.64 eV, where ε is −1.5 + 7.6i at 42° from c and 1.5 + 6.8i at 16° from a.", "The remaining notes are on the crystal's structure and ground state.", "The ground state's bands, in r²SCAN, touch or overlap only slightly, and that functional can close a real gap."]}, "run_times": {"this_property": ["r²SCAN single point with independent-particle optics (12 atoms, 324 k-points, 162-point k-mesh for the optics, 162 bands, k·p interpolation between the k-points): 49 s on 16 vCPUs (AMD EPYC)."]}}